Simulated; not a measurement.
{"formula": "Bi2Se2S", "space_group": "R3m", "property": "band gap", "method": {"name": "HSE06, without phonons or spin–orbit coupling, but for the values that name the coupling", "program": "dft", "known_error": "In our tests on 56 compounds of Tl, Pb or Bi, HSE06 without spin–orbit coupling missed the measured gap by 0.5 eV on average, and was usually too wide."}, "notes": ["The change that spin–orbit coupling makes to the gap is from HSE06 made self-consistent with it.", "The gap with the coupling is the one to compare with measurement.", "In our tests on 16 gaps under 4 eV, HSE06 with the coupling was 0.2 eV narrower than measured on average, and it can be 1 eV narrower in an ionic crystal.", "The remaining notes are on the crystal's structure and ground state.", "The ground state's two gaps alone don't show whether spin–orbit coupling has inverted the bands."], "caution": "Some of these results are doubtful; see the notes after them.", "structure": {"cell": {"a": 4.104, "c": 28.899}, "sites": [["Bi", "3a", 0, 0, 0], ["Bi", "3a", 0, 0, 0.1981], ["Se", "3a", 0, 0, 0.3876], ["Se", "3a", 0, 0, 0.5985], ["S", "3a", 0, 0, 0.8168]], "relaxed_in": "r²SCAN+rVV10", "starting_structure": "a calculated one from the Open Quantum Materials Database"}, "values": {"band_gap_eV": 1.11, "gap_type": "direct", "valence_top_at": "Γ", "conduction_bottom_at": "Γ", "least_direct_gap_eV": 1.11, "band_gap_with_spin_orbit_eV": 0.38, "least_direct_gap_with_spin_orbit_eV": 0.38}, "ground_state": {"method": "r²SCAN+rVV10", "program": "dft", "energy_above_hull_meV_per_atom": 23, "band_gap_eV": 0.87, "band_gap_with_spin_orbit_eV": 0.22, "magnetic_order": "none"}, "notes_on_the_results": {"notes": ["In so narrow a gap the coupling may have inverted the bands, which this calculation doesn't check.", "The remaining notes are on the crystal's structure and ground state.", "The crystal lies 23 meV per atom above another structure of this formula, one built by analogy with a form of Bi₂Te₂S, in space group R-3m."]}, "run_times": {"this_property": ["HSE06 single point with band energies (5 atoms, 121 k-points, bands at 5 k-points): 22 s on 16 vCPUs (Intel Xeon).", "HSE06+SOC single point with band energies, 4 runs (5 atoms, 121 k-points): from 3.0 min (bands at 1 k-point) to 4.6 min (bands at 19 k-points) on 16 vCPUs (AMD EPYC), summing to 16 min.", "Together these used 4.3 vCPU-hours."]}}